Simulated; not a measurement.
{"formula": "GeO2", "space_group": "P4_2/mnm", "property": "a first look at the mean thermal expansion and, from orthorhombic up, each axis's", "method": {"name": "quasi-harmonic phonons in a learned potential, starting from the crystal as relaxed in r²SCAN", "program": "the learned potential PET-OMAD", "settings": {"potential": "PET-OMAD"}, "run_in": "PET-OMAD", "by_quantity": ["bulk modulus: PET-OMAD, Reuss's bound at 300 K, on a structure that the potential relaxed and DFT didn't", "Grüneisen parameter: PET-OMAD, quasi-harmonic to first order, on a structure that the potential relaxed and DFT didn't, at 300 K", "heat capacity: PET-OMAD, quasi-harmonic to first order, at constant pressure, on a structure that the potential relaxed and DFT didn't, at 300 K", "linear thermal expansion: PET-OMAD, quasi-harmonic to first order, on a structure that the potential relaxed and DFT didn't, at 300 K; a mean over directions", "mean linear thermal expansion: PET-OMAD, quasi-harmonic to first order, on a structure that the potential relaxed and DFT didn't; a mean over directions"], "in_general": "The potential, not DFT, relaxes the crystal, whose phonons are calculated with it pulled and pushed. Grüneisen's relation gives the expansion, at the volume of 0 K. A potential's phonons can change erratically with strain. Which axis expands most is often wrong. The potential gives the forces and stresses. Our own scripts relax the crystal and take its compliance and force constants by finite differences, phonopy interpolates those, and the scripts sum over the modes.", "caveats": ["In our test PET-OMAD ranked the axes rightly for only 11 of 22 crystals. It leaves out electrons, spins, defects, melting and other changes of phase, and any anharmonicity beyond the modes' shift with strain.", "This first-order formula was chosen here over the full quasi-harmonic one because it matched measured expansions better, and this crystal may have been among those compared."]}, "caution": "Some of these results are doubtful; see the notes after them.", "structure": {"cell": {"a": 4.411, "c": 2.87}, "sites": [["Ge", "2a", 0, 0, 0], ["O", "4f", 0.306, 0.306, 0]], "relaxed_in": "r²SCAN", "starting_structure": "a measured one from the Crystallography Open Database"}, "values": {"mean_linear_thermal_expansion_at_300_K_by_a_learned_potential_in_10⁻⁶/K": 6.1, "mean_linear_thermal_expansion_from_300_to_1000_K_by_a_learned_potential_in_10⁻⁶/K": 7.8, "mean_Grüneisen_parameter_at_300_K_by_a_learned_potential": 1.26, "thermal_pressure_coefficient_at_300_K_by_a_learned_potential_in_MPa/K": 3.86, "Reuss_bulk_modulus_at_300_K_by_a_learned_potential_in_GPa": "209.5 (and 221.6 at 0 K without vibrations)", "heat_capacity_at_constant_pressure_at_300_K_by_a_learned_potential_in_J/(K·mol_of_atoms)": 17.7, "thermal_expansion_along_a_at_300_K_by_a_learned_potential_in_10⁻⁶/K": 7.7, "thermal_expansion_along_b_at_300_K_by_a_learned_potential_in_10⁻⁶/K": 7.7, "thermal_expansion_along_c_at_300_K_by_a_learned_potential_in_10⁻⁶/K": 2.7}, "notes_on_the_results": {"notes": ["Thermal expansion, quasi-harmonic to first order, in the learned potential PET-OMAD, which learned PBEsol. The potential itself relaxed the crystal, to 9.42 Å³ per atom, and every value here is for that structure, which DFT didn't relax. The phonons are on a dense mesh, with the crystal pulled and pushed a little. The axes are those of its cell in P4_2/mnm, with a = 4.43 and c = 2.88 Å. The values along them are very unsure: the length of our pulls alone can part two equivalent directions by 10 × 10⁻⁶/K, as it did when hcp Zr was treated as orthorhombic. In our test PET-OMAD ranked the axes rightly for only 11 of 22 crystals. It leaves out electrons, spins, defects, melting and other changes of phase, and any anharmonicity beyond the modes' shift with strain.", "At 300 K the mean linear coefficient is 6.1 × 10⁻⁶/K: 7.7 across c and 2.7 along c. The mean coefficient is 1.8 at 100 K, 4.4 at 200 K, 7.0 at 400 K, 7.6 at 500 K, 8.1 at 700 K, 8.5 at 1000 K and 8.6 at 1300 K, and averages 7.8 from 300 to 1000 K. The modes and the stiffness are kept as at 0 K, so a real crystal's coefficient usually rises further when hot.", "At 300 K the coefficient is the mean Grüneisen parameter, 1.26, times the heat capacity, 3.07 J/(K cm³), over three times the bulk modulus, 212.7 GPa by Reuss's bound, all at the volume that zero-point motion gives at 0 K. The first two multiply to the thermal pressure coefficient, by which the pressure rises at fixed volume: 3.86 MPa/K.", "The lowest third of the modes, at 211 cm⁻¹ on average and with 64% of their kinetic energy on Ge, have a Grüneisen parameter of 1.19, and add 2.5 × 10⁻⁶/K to the mean coefficient. For the middle third (402 cm⁻¹, 69% on O) those are 1.28 and 2.2, and for the highest (665 cm⁻¹, 94% on O) 1.37 and 1.4.", "If the cell were held, the thermal pressure would grow by 3.87 across c and 3.86 along c, in MPa/K. The compliances that turn that into strain, at the volume of 0 K, are S₁₁ + S₁₂ = 2.89, S₁₃ = −0.90 and S₃₃ = 2.50 per TPa.", "Zero-point motion changes the static crystal's volume by +0.83%, and warming to 300 K by a further +0.27%. That takes the bulk modulus from the static crystal's 221.6 GPa to 209.5. The heat capacity at 300 K is 17.6 J/(K·mol of atoms) at constant volume, and 17.7 at constant pressure."], "on_the_method": {"caveats": ["The phonons are on a dense mesh, with the crystal pulled and pushed a little. The axes are those of its cell in P4_2/mnm, with a = 4.43 and c = 2.88 Å. The values along them are very unsure: the length of our pulls alone can part two equivalent directions by 10 × 10⁻⁶/K, as it did when hcp Zr was treated as orthorhombic."]}}, "run_times": {"this_calculation": ["The learned potential PET-OMAD, relaxation (6 atoms): 13 s on 4 vCPUs (AMD EPYC).", "The learned potential PET-OMAD, relaxation, and quasi-harmonic phonons in supercells (6-atom unit cell): 78 s on 4 vCPUs (AMD EPYC).", "Together these used 6.1 vCPU-minutes."]}}